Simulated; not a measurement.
{"material": "Cu on BAs(110)", "family": "semiconductors under one contact", "design": {"semiconductor": "BAs", "face": "(110)", "contact": "Cu"}, "name": "Cu on BAs(110)", "semiconductor": "BAs", "semiconductor_face": "(110)", "contact": "Cu", "contact_structure": "fcc", "contact_space_group": "Fm-3m", "spin": "none, so any magnetic order is left out", "terminating_element": null, "segregated_element": null, "method": "Periodic cells of alternating semiconductor and contact, each with two interfaces and its own orientation of the contact, which takes the strain. The learned potential PET-MAD chose each cell's endings and arrangement. Our DFT code then relaxed all but the semiconductor's middle in r²SCAN (PAW, 480 eV). A barrier joins r²SCAN's Fermi level to the bulk's HSE06 band edges through the electrostatic potential in that middle, with spin–orbit coupling in the valence edge. It and the interface energy are means of the cell's two interfaces. The interface energy is against the bulk semiconductor and the strained contact, whose strain energy is the learned potential's, at the chemical potentials given, and against the pure element for any added atoms. A relaxation has settled once its forces are under 0.12 eV/Å and the next step promises under 0.03 eV, or once they are under 0.35 eV/Å and two steps have gained under 0.03 eV.", "check_against_measurements": {"summary": "The calculated electron barriers were compared with 84 published values, for cleanly laid metals and a few silicides on 16 semiconductors, and their difference between two semiconductors under one contact was 0.42 eV off (root mean square), or 0.38 eV without two partly finished cases. Diamond, SiC, GaN and ZnO were then set aside, as their barriers had been 0.6 to 1.2 eV off in separate checks of changing the contact, and on the other eleven it was 0.30 eV off, against 0.58 eV for predicting none, with barriers that were 0.16 eV too low on average, and nearly 0.4 eV on ZnS, ZnTe and CdTe. The difference between two contacts on one III–V crystal was worse than predicting none, and so was that between two nitrides or other such compounds on Si or Ge. On Ge, counting a later comparison, six of the seven contacts that were calculated under 0.35 eV measure 0.49 to 0.60. The ordered alloys, InAs, GaSb, AlSb, AlP, BP, BAs, BeTe, CdSe, the polar faces of CdS, compound contacts on any of these but Si and Ge, hole barriers, interface energies and the effect of changing the face are unchecked.", "properties": {"electron barrier": {"bar": "missed, with an error in a change of 0.42 eV, against a bar of 0.40 and 1.50 for predicting no change, once two partly finished cases are counted", "least_change_taken_as_resolved": "0.45 eV"}}, "failed": {"a barrier's change between two contacts on one III–V crystal": "an error in a change of 0.22 eV, against a bar of 0.40 and 0.17 for predicting no change", "a barrier's change between two nitrides or other such compounds on Si or Ge": "an error in a change of 0.36 eV, against a bar of 0.40 and 0.26 for predicting no change"}}, "notes": ["arsenic's chemical potential is against its layers as r²SCAN relaxed them, which lie much further apart than in grey arsenic", "every interface is clean and at 0 K; the search lets the outer 3 to 4 Å of each crystal mix, which for a reactive metal can take up most or all of the contact, as that may be only 11 Å thick", "the search is short and can miss the lowest arrangement, and the barriers have no image lowering or band bending", "the k-mesh is shifted to leave out the zone's centre, so states at a band's very edge aren't sampled; a negative barrier means that the Fermi level lies in the band, and its size is rough", "VASP supplied the band edges' small steps from the k-mesh to the true extrema, and the spin–orbit shift"], "caution": "Some of these results are doubtful; see the notes after them.", "electron_barrier_eV": 1.46, "hole_barrier_eV": 0.3, "hse06_band_gap_eV": 1.76, "interface_energy_J_per_m2": 1.46, "values_are": "means over the cells", "cells_without_a_result": 0, "barrier_standard_error_eV": 0.07, "barrier_standard_error_is": "from the 0.14 eV by which such a contact's cells usually scatter", "chemical_potentials_against_the_elements_eV": {"B": -0.1, "As": -0.1, "Cu": 0.0}, "cells": [{"contact_face": "(111)", "contact_strains_percent": [6.5, -0.1], "area_angstrom2": 64.8, "formula": "As44B44Cu77", "electron_barrier_eV": 1.41, "hole_barrier_eV": 0.35, "interface_energy_J_per_m2": 1.54, "k_mesh": [4, 4, 1], "largest_force_eV_per_angstrom": 0.032, "relaxation_settled": true, "thickest_mixed_layer_angstrom": 0.0, "contact_atoms": 77, "contact_atoms_over_3.6_angstrom_from_the_semiconductors": 55, "structure_from_the_learned_potential": {"lattice_angstrom": [[6.769, 0.0, 0.0], [0.0, 9.573, 0.0], [1.036, 2.703, 32.944]], "species": ["Cu", "Cu", "Cu", "Cu", "Cu", "Cu", "Cu", "Cu", "Cu", "Cu", "Cu", "Cu", "Cu", "Cu", "Cu", "Cu", "Cu", "Cu", "Cu", "Cu", "Cu", "Cu", "B", "B", "B", "As", "As", "As", "As", "B", "As", "As", "As", "As", "B", "B", "B", "B", "B", "As", "B", "As", "B", "As", "B", "As", "B", "As", "B", "As", "B", "As", "B", "As", "B", "As", "B", "As", "B", "As", "B", "As", "B", "As", "B", "As", "B", "As", "B", "As", "B", "As", "B", "As", "B", "As", "B", "As", "B", "As", "B", "As", "B", "As", "B", "As", "B", "As", "B", "As", "B", "As", "B", "As", "B", "B", "B", "B", "As", "As", "As", "As", "As", "B", "As", "As", "As", "B", "B", "B", "Cu", "Cu", "Cu", "Cu", "Cu", "Cu", "Cu", "Cu", "Cu", "Cu", "Cu", "Cu", "Cu", "Cu", "Cu", "Cu", "Cu", "Cu", "Cu", "Cu", "Cu", "Cu", "Cu", "Cu", "Cu", "Cu", "Cu", "Cu", "Cu", "Cu", "Cu", "Cu", "Cu", "Cu", "Cu", "Cu", "Cu", "Cu", "Cu", "Cu", "Cu", "Cu", "Cu", "Cu", "Cu", "Cu", "Cu", "Cu", "Cu", "Cu", "Cu", "Cu", "Cu", "Cu", "Cu"], "cartesian_positions_angstrom": [[5.997, 2.752, -12.487], [3.449, 1.867, -12.458], [6.515, 5.325, -12.449], [1.644, 3.571, -12.45], [0.381, 7.916, -12.428], [0.98, 0.94, -12.43], [5.264, 0.053, -12.421], [4.656, 7.046, -12.418], [2.824, 8.742, -12.413], [2.21, 6.159, -12.413], [4.092, 4.411, -12.404], [5.028, 1.7, -10.596], [2.605, 0.629, -10.496], [1.156, 4.916, -10.457], [6.148, 6.893, -10.436], [3.694, 5.866, -10.418], [6.76, 9.342, -10.402], [0.79, 2.421, -10.395], [1.842, 7.627, -10.318], [5.653, 4.108, -10.31], [4.244, 8.457, -10.238], [3.196, 3.405, -10.252], [0.034, 4.81, -8.514], [3.407, 4.795, -8.498], [3.368, 9.555, -8.481], [1.74, 6.051, -8.426], [5.119, 6.012, -8.413], [1.639, 1.189, -8.402], [5.058, 1.15, -8.364], [6.743, 0.004, -8.329], [3.403, 3.594, -6.826], [0.02, 3.604, -6.83], [3.367, 8.375, -6.798], [6.76, 8.344, -6.746], [1.707, 2.427, -6.75], [5.093, 2.429, -6.747], [5.06, 7.199, -6.719], [1.688, 7.193, -6.707], [0.002, 0.005, -5.071], [5.071, 5.977, -5.067], [0.0, 4.782, -5.095], [5.082, 1.21, -5.076], [3.387, 0.009, -5.088], [1.696, 5.97, -5.062], [3.386, 4.78, -5.088], [1.697, 1.207, -5.077], [1.692, 2.393, -3.384], [0.0, 8.376, -3.384], [1.692, 7.18, -3.384], [0.0, 3.59, -3.384], [5.077, 2.393, -3.384], [3.384, 8.376, -3.384], [5.077, 7.18, -3.384], [3.384, 3.59, -3.384], [3.384, 4.786, -1.692], [1.692, 1.197, -1.692], [3.384, 0.0, -1.692], [1.692, 5.983, -1.692], [0.0, 4.786, -1.692], [5.077, 1.197, -1.692], [0.0, 0.0, -1.692], [5.077, 5.983, -1.692], [5.077, 7.18, 0.0], [3.384, 3.59, 0.0], [5.077, 2.393, 0.0], [3.384, 8.376, 0.0], [1.692, 7.18, 0.0], [0.0, 3.59, 0.0], [1.692, 2.393, 0.0], [0.0, 8.376, 0.0], [0.0, 0.0, 1.692], [5.077, 5.983, 1.692], [0.0, 4.786, 1.692], [5.077, 1.197, 1.692], [3.384, 0.0, 1.692], [1.692, 5.983, 1.692], [3.384, 4.786, 1.692], [1.692, 1.197, 1.692], [1.692, 2.393, 3.384], [0.0, 8.376, 3.384], [1.692, 7.18, 3.384], [0.0, 3.59, 3.384], [5.077, 2.393, 3.384], [3.384, 8.376, 3.384], [5.077, 7.18, 3.384], [3.384, 3.59, 3.384], [3.382, 4.78, 5.088], [1.694, 1.205, 5.076], [3.383, 0.006, 5.089], [1.691, 5.97, 5.063], [-0.004, 4.782, 5.094], [5.078, 1.207, 5.076], [-0.001, 0.003, 5.072], [5.066, 5.976, 5.066], [1.682, 7.189, 6.712], [5.053, 7.193, 6.72], [5.087, 2.428, 6.744], [1.7, 2.425, 6.746], [6.753, 8.339, 6.747], [3.361, 8.371, 6.8], [3.396, 3.592, 6.822], [0.013, 3.6, 6.826], [5.048, 1.147, 8.358], [6.731, -0.002, 8.33], [1.624, 1.184, 8.395], [5.108, 6.002, 8.412], [1.728, 6.039, 8.431], [3.359, 9.557, 8.479], [3.4, 4.79, 8.495], [0.022, 4.8, 8.514], [4.249, 8.493, 10.252], [3.171, 3.416, 10.258], [5.621, 4.088, 10.299], [1.819, 7.634, 10.316], [0.761, 2.431, 10.371], [6.741, 9.352, 10.414], [3.673, 5.865, 10.421], [6.112, 6.884, 10.444], [1.116, 4.931, 10.47], [2.573, 0.622, 10.486], [4.987, 1.679, 10.592], [3.373, 7.378, 12.382], [2.21, 2.168, 12.395], [0.896, 6.519, 12.418], [5.216, 5.62, 12.422], [2.722, 4.764, 12.427], [1.521, 9.085, 12.427], [0.27, 3.832, 12.444], [5.816, 8.261, 12.445], [4.596, 3.088, 12.467], [6.499, 1.289, 12.471], [4.015, 0.393, 12.461], [2.413, 6.235, 14.44], [6.725, 5.348, 14.442], [4.256, 4.506, 14.47], [3.043, 8.825, 14.447], [0.574, 7.968, 14.456], [4.874, 7.093, 14.445], [3.663, 1.879, 14.463], [1.219, 1.008, 14.452], [5.509, 0.139, 14.469], [1.808, 3.605, 14.447], [6.112, 2.748, 14.485], [2.094, 7.701, 16.459], [6.392, 6.823, 16.458], [3.925, 5.959, 16.472], [2.71, 0.728, 16.468], [0.248, 9.436, 16.473], [4.553, 8.563, 16.471], [3.311, 3.338, 16.476], [0.856, 2.465, 16.479], [5.162, 1.598, 16.486], [1.463, 5.077, 16.459], [5.771, 4.214, 16.484], [1.757, 9.16, 18.484], [6.056, 8.288, 18.49], [3.61, 7.424, 18.488], [2.362, 2.186, 18.491], [6.665, 1.315, 18.5], [4.204, 0.447, 18.496], [2.968, 4.806, 18.48], [0.51, 3.925, 18.49], [4.81, 3.057, 18.498], [1.153, 6.573, 18.452], [5.451, 5.69, 18.482]]}, "structure_relaxed_in_r2scan": {"lattice_angstrom": [[6.769, 0.0, 0.0], [0.0, 9.573, 0.0], [1.053, 2.692, 32.939]], "species": ["Cu", "Cu", "Cu", "Cu", "Cu", "Cu", "Cu", "Cu", "Cu", "Cu", "Cu", "Cu", "Cu", "Cu", "Cu", "Cu", "Cu", "Cu", "Cu", "Cu", "Cu", "Cu", "B", "B", "B", "As", "As", "As", "As", "B", "As", "As", "As", "As", "B", "B", "B", "B", "B", "As", "B", "As", "B", "As", "B", "As", "B", "As", "B", "As", "B", "As", "B", "As", "B", "As", "B", "As", "B", "As", "B", "As", "B", "As", "B", "As", "B", "As", "B", "As", "B", "As", "B", "As", "B", "As", "B", "As", "B", "As", "B", "As", "B", "As", "B", "As", "B", "As", "B", "As", "B", "As", "B", "As", "B", "B", "B", "B", "As", "As", "As", "As", "As", "B", "As", "As", "As", "B", "B", "B", "Cu", "Cu", "Cu", "Cu", "Cu", "Cu", "Cu", "Cu", "Cu", "Cu", "Cu", "Cu", "Cu", "Cu", "Cu", "Cu", "Cu", "Cu", "Cu", "Cu", "Cu", "Cu", "Cu", "Cu", "Cu", "Cu", "Cu", "Cu", "Cu", "Cu", "Cu", "Cu", "Cu", "Cu", "Cu", "Cu", "Cu", "Cu", "Cu", "Cu", "Cu", "Cu", "Cu", "Cu", "Cu", "Cu", "Cu", "Cu", "Cu", "Cu", "Cu", "Cu", "Cu", "Cu", "Cu"], "cartesian_positions_angstrom": [[5.998, 2.749, -12.499], [3.459, 1.88, -12.469], [6.515, 5.331, -12.435], [1.646, 3.566, -12.449], [0.378, 7.923, -12.428], [0.984, 0.943, -12.425], [5.259, 0.06, -12.414], [4.666, 7.05, -12.418], [2.829, 8.734, -12.401], [2.204, 6.177, -12.415], [4.091, 4.413, -12.386], [5.039, 1.726, -10.602], [2.614, 0.661, -10.511], [1.186, 4.941, -10.469], [6.136, 6.902, -10.429], [3.693, 5.872, -10.434], [6.751, 9.342, -10.412], [0.808, 2.431, -10.384], [1.824, 7.629, -10.306], [5.688, 4.104, -10.313], [4.214, 8.443, -10.222], [3.201, 3.401, -10.244], [0.032, 4.81, -8.52], [3.398, 4.794, -8.514], [3.359, 9.546, -8.486], [1.725, 6.051, -8.419], [5.117, 6.006, -8.414], [1.638, 1.181, -8.401], [5.052, 1.147, -8.39], [6.749, -0.015, -8.352], [3.398, 3.593, -6.82], [0.016, 3.596, -6.823], [3.364, 8.372, -6.784], [6.756, 8.347, -6.741], [1.704, 2.421, -6.747], [5.089, 2.419, -6.753], [5.056, 7.196, -6.717], [1.684, 7.194, -6.701], [-0.002, 0.008, -5.07], [5.07, 5.972, -5.069], [-0.003, 4.78, -5.094], [5.078, 1.205, -5.079], [3.384, 0.007, -5.084], [1.692, 5.966, -5.063], [3.384, 4.779, -5.088], [1.696, 1.202, -5.076], [1.692, 2.393, -3.384], [0.0, 8.376, -3.384], [1.692, 7.18, -3.384], [0.0, 3.59, -3.384], [5.077, 2.393, -3.384], [3.384, 8.376, -3.384], [5.077, 7.18, -3.384], [3.384, 3.59, -3.384], [3.384, 4.786, -1.692], [1.692, 1.197, -1.692], [3.384, 0.0, -1.692], [1.692, 5.983, -1.692], [0.0, 4.786, -1.692], [5.077, 1.197, -1.692], [0.0, 0.0, -1.692], [5.077, 5.983, -1.692], [5.077, 7.18, 0.0], [3.384, 3.59, 0.0], [5.077, 2.393, 0.0], [3.384, 8.376, 0.0], [1.692, 7.18, 0.0], [0.0, 3.59, 0.0], [1.692, 2.393, 0.0], [0.0, 8.376, 0.0], [0.0, 0.0, 1.692], [5.077, 5.983, 1.692], [0.0, 4.786, 1.692], [5.077, 1.197, 1.692], [3.384, 0.0, 1.692], [1.692, 5.983, 1.692], [3.384, 4.786, 1.692], [1.692, 1.197, 1.692], [1.692, 2.393, 3.384], [0.0, 8.376, 3.384], [1.692, 7.18, 3.384], [0.0, 3.59, 3.384], [5.077, 2.393, 3.384], [3.384, 8.376, 3.384], [5.077, 7.18, 3.384], [3.384, 3.59, 3.384], [3.381, 4.779, 5.088], [1.692, 1.202, 5.075], [3.38, 0.006, 5.084], [1.689, 5.967, 5.064], [-0.007, 4.782, 5.092], [5.075, 1.203, 5.078], [-0.004, 0.006, 5.072], [5.067, 5.972, 5.069], [1.678, 7.188, 6.706], [5.052, 7.194, 6.72], [5.084, 2.418, 6.75], [1.698, 2.423, 6.74], [6.752, 8.344, 6.745], [3.358, 8.369, 6.787], [3.394, 3.592, 6.819], [0.011, 3.596, 6.817], [5.044, 1.146, 8.386], [6.738, -0.017, 8.356], [1.623, 1.189, 8.394], [5.113, 5.997, 8.412], [1.722, 6.042, 8.424], [3.344, 9.551, 8.483], [3.398, 4.787, 8.517], [0.026, 4.795, 8.521], [4.211, 8.492, 10.238], [3.176, 3.42, 10.259], [5.641, 4.103, 10.305], [1.81, 7.648, 10.296], [0.769, 2.457, 10.358], [6.737, 9.36, 10.425], [3.684, 5.878, 10.435], [6.107, 6.916, 10.426], [1.142, 4.956, 10.484], [2.565, 0.664, 10.506], [5.0, 1.713, 10.598], [3.368, 7.39, 12.388], [2.196, 2.188, 12.409], [0.908, 6.533, 12.414], [5.222, 5.64, 12.413], [2.731, 4.769, 12.421], [1.518, 9.093, 12.424], [0.258, 3.844, 12.441], [5.816, 8.269, 12.442], [4.586, 3.09, 12.483], [6.5, 1.298, 12.466], [4.022, 0.41, 12.451], [2.418, 6.236, 14.438], [6.725, 5.36, 14.436], [4.272, 4.517, 14.466], [3.045, 8.84, 14.44], [0.578, 7.978, 14.45], [4.875, 7.107, 14.447], [3.654, 1.882, 14.464], [1.216, 1.006, 14.446], [5.511, 0.148, 14.462], [1.806, 3.626, 14.442], [6.12, 2.754, 14.485], [2.105, 7.705, 16.454], [6.401, 6.827, 16.449], [3.936, 5.96, 16.473], [2.712, 0.722, 16.473], [0.242, 9.436, 16.476], [4.559, 8.564, 16.475], [3.312, 3.343, 16.469], [0.873, 2.46, 16.471], [5.162, 1.602, 16.478], [1.466, 5.084, 16.466], [5.781, 4.212, 16.49], [1.757, 9.155, 18.486], [6.064, 8.27, 18.498], [3.617, 7.421, 18.497], [2.381, 2.176, 18.496], [6.668, 1.316, 18.498], [4.224, 0.441, 18.495], [2.984, 4.804, 18.479], [0.527, 3.906, 18.488], [4.813, 3.049, 18.5], [1.17, 6.572, 18.455], [5.471, 5.692, 18.478]]}}, {"contact_face": "(311)", "contact_strains_percent": [5.4, -3.4], "area_angstrom2": 64.8, "formula": "As48B44Cu67", "electron_barrier_eV": 1.36, "hole_barrier_eV": 0.4, "interface_energy_J_per_m2": 1.72, "k_mesh": [6, 2, 1], "largest_force_eV_per_angstrom": 0.074, "relaxation_settled": true, "thickest_mixed_layer_angstrom": 0.2, "contact_atoms": 67, "contact_atoms_over_3.6_angstrom_from_the_semiconductors": 37, "structure_from_the_learned_potential": {"lattice_angstrom": [[3.384, 4.786, 0.0], [-10.154, 4.786, 0.0], [-3.147, 3.602, 32.164]], "species": ["Cu", "Cu", "Cu", "Cu", "Cu", "Cu", "Cu", "Cu", "Cu", "Cu", "Cu", "Cu", "Cu", "Cu", "Cu", "Cu", "Cu", "Cu", "Cu", "Cu", "Cu", "As", "As", "As", "As", "B", "Cu", "As", "As", "B", "B", "B", "As", "B", "As", "As", "B", "As", "B", "B", "As", "As", "B", "B", "As", "B", "As", "B", "As", "B", "As", "B", "As", "B", "As", "B", "As", "B", "As", "B", "As", "B", "As", "B", "As", "B", "As", "B", "As", "B", "As", "B", "As", "B", "As", "B", "As", "B", "As", "B", "As", "B", "As", "B", "As", "B", "As", "B", "As", "B", "As", "B", "As", "B", "As", "B", "As", "B", "As", "B", "B", "B", "B", "As", "As", "As", "As", "B", "B", "As", "As", "As", "As", "B", "Cu", "Cu", "Cu", "Cu", "Cu", "Cu", "Cu", "Cu", "Cu", "Cu", "Cu", "Cu", "Cu", "Cu", "Cu", "Cu", "Cu", "Cu", "Cu", "Cu", "Cu", "Cu", "Cu", "Cu", "Cu", "Cu", "Cu", "Cu", "Cu", "Cu", "Cu", "Cu", "Cu", "Cu", "Cu", "Cu", "Cu", "Cu", "Cu", "Cu", "Cu", "Cu", "Cu", "Cu", "Cu"], "cartesian_positions_angstrom": [[-6.816, 8.639, -14.305], [-6.232, 6.234, -14.287], [-0.648, 1.444, -14.257], [-5.701, 3.836, -14.24], [-1.236, 3.836, -14.188], [-1.775, 6.234, -14.149], [-4.06, 5.569, -13.178], [-8.555, 5.582, -13.183], [-4.613, 7.943, -13.192], [0.392, 5.544, -13.06], [0.97, 3.163, -13.092], [-3.585, 3.16, -13.055], [-6.934, 7.34, -12.236], [2.759, 4.949, -12.155], [-6.323, 4.976, -12.145], [-1.367, 2.409, -12.11], [-2.462, 7.33, -12.012], [-1.948, 4.886, -11.99], [1.06, 1.808, -10.916], [-0.415, 6.388, -10.823], [-4.418, 6.27, -10.867], [-0.148, 3.833, -10.361], [-6.304, 8.762, -10.304], [-3.41, 3.857, -10.277], [-7.183, 3.803, -10.256], [-1.807, 2.532, -10.09], [-6.76, 6.34, -10.092], [-1.683, 6.031, -8.513], [-1.697, 1.216, -8.501], [0.033, 0.056, -8.457], [-0.02, 4.814, -8.436], [-3.36, 4.794, -8.408], [-5.059, 5.926, -8.416], [-6.815, 4.771, -8.398], [-8.476, 6.072, -8.402], [-6.764, 8.399, -6.782], [-5.067, 2.391, -6.782], [-0.002, 3.594, -6.774], [-5.091, 7.18, -6.769], [-1.681, 2.382, -6.763], [-3.366, 3.57, -6.764], [-6.777, 3.558, -6.757], [1.699, 2.447, -6.734], [-6.772, 4.782, -5.078], [-5.08, 5.979, -5.075], [-3.382, 4.784, -5.079], [-1.692, 5.988, -5.082], [0.009, 0.008, -5.078], [-8.455, 5.995, -5.072], [-0.004, 4.791, -5.078], [-1.69, 1.194, -5.074], [-5.077, 7.18, -3.384], [-6.769, 3.59, -3.384], [-1.692, 7.18, -3.384], [-3.384, 3.59, -3.384], [-8.461, 7.18, -3.384], [-6.769, 8.376, -3.384], [-1.692, 2.393, -3.384], [0.0, 3.59, -3.384], [-6.769, 4.786, -1.692], [-5.077, 5.983, -1.692], [-3.384, 4.786, -1.692], [-1.692, 5.983, -1.692], [-10.154, 4.786, -1.692], [-8.461, 5.983, -1.692], [0.0, 4.786, -1.692], [-1.692, 1.197, -1.692], [-5.077, 7.18, 0.0], [-6.769, 3.59, 0.0], [-5.077, 2.393, 0.0], [-3.384, 3.59, 0.0], [1.692, 2.393, 0.0], [-6.769, 8.376, 0.0], [-1.692, 2.393, 0.0], [0.0, 3.59, 0.0], [-6.769, 4.786, 1.692], [-5.077, 5.983, 1.692], [-3.384, 4.786, 1.692], [-1.692, 5.983, 1.692], [0.0, 0.0, 1.692], [-8.461, 5.983, 1.692], [0.0, 4.786, 1.692], [-1.692, 1.197, 1.692], [-5.077, 7.18, 3.384], [-6.769, 3.59, 3.384], [-5.077, 2.393, 3.384], [-3.384, 3.59, 3.384], [-8.461, 7.18, 3.384], [-6.769, 8.376, 3.384], [-1.692, 2.393, 3.384], [0.0, 3.59, 3.384], [-6.768, 4.779, 5.093], [-5.08, 5.977, 5.07], [-3.383, 4.798, 5.078], [-1.689, 5.994, 5.078], [0.002, 0.009, 5.068], [-8.457, 5.976, 5.064], [-0.011, 4.79, 5.06], [-1.702, 1.19, 5.077], [1.685, 2.42, 6.711], [-5.077, 2.423, 6.741], [-5.062, 7.182, 6.733], [-1.719, 2.39, 6.756], [-0.019, 3.578, 6.748], [-6.757, 8.383, 6.782], [-3.386, 3.612, 6.796], [-6.764, 3.605, 6.831], [-0.068, 4.802, 8.366], [-0.033, 0.063, 8.454], [-4.988, 6.064, 8.481], [-8.594, 6.145, 8.48], [-1.752, 1.172, 8.508], [-1.67, 6.077, 8.5], [-3.33, 4.834, 8.489], [-6.824, 4.622, 9.025], [-1.811, 3.455, 9.407], [-7.23, 7.902, 9.53], [-4.076, 2.514, 10.376], [0.55, 2.566, 10.368], [-4.456, 4.848, 10.436], [-9.112, 4.828, 10.437], [-4.951, 7.342, 10.446], [-0.051, 4.885, 10.466], [-1.76, 1.834, 11.366], [-2.835, 6.634, 11.493], [-6.781, 4.22, 11.499], [-7.426, 6.547, 11.525], [2.189, 4.218, 11.541], [-2.369, 4.232, 11.586], [-5.18, 5.955, 12.567], [0.419, 1.177, 12.552], [-0.132, 3.559, 12.553], [-5.756, 8.337, 12.566], [-0.67, 5.975, 12.582], [-4.629, 3.567, 12.6], [-3.559, 7.693, 13.659], [-7.514, 5.282, 13.656], [-8.075, 7.672, 13.641], [1.525, 5.303, 13.605], [-2.411, 2.892, 13.634], [-2.993, 5.322, 13.664], [-5.327, 4.64, 14.762], [-5.876, 7.024, 14.73], [-9.818, 4.626, 14.705], [-0.217, 2.247, 14.708], [-0.787, 4.642, 14.72], [-4.745, 2.258, 14.754], [-3.685, 6.38, 15.809], [-7.637, 3.979, 15.825], [-8.18, 6.356, 15.797], [1.425, 3.97, 15.754], [-2.523, 1.577, 15.748], [-3.1, 3.985, 15.756], [-5.451, 3.314, 16.934], [-6.015, 5.707, 16.921], [-6.549, 8.089, 16.884], [-0.312, 0.917, 16.826], [-0.892, 3.316, 16.858], [-1.471, 5.718, 16.87]]}, "structure_relaxed_in_r2scan": {"lattice_angstrom": [[3.384, 4.786, 0.0], [-10.154, 4.786, 0.0], [-3.213, 3.571, 32.166]], "species": ["Cu", "Cu", "Cu", "Cu", "Cu", "Cu", "Cu", "Cu", "Cu", "Cu", "Cu", "Cu", "Cu", "Cu", "Cu", "Cu", "Cu", "Cu", "Cu", "Cu", "Cu", "As", "As", "As", "As", "B", "Cu", "As", "As", "B", "B", "B", "As", "B", "As", "As", "B", "As", "B", "B", "As", "As", "B", "B", "As", "B", "As", "B", "As", "B", "As", "B", "As", "B", "As", "B", "As", "B", "As", "B", "As", "B", "As", "B", "As", "B", "As", "B", "As", "B", "As", "B", "As", "B", "As", "B", "As", "B", "As", "B", "As", "B", "As", "B", "As", "B", "As", "B", "As", "B", "As", "B", "As", "B", "As", "B", "As", "B", "As", "B", "B", "B", "B", "As", "As", "As", "As", "B", "B", "As", "As", "As", "As", "B", "Cu", "Cu", "Cu", "Cu", "Cu", "Cu", "Cu", "Cu", "Cu", "Cu", "Cu", "Cu", "Cu", "Cu", "Cu", "Cu", "Cu", "Cu", "Cu", "Cu", "Cu", "Cu", "Cu", "Cu", "Cu", "Cu", "Cu", "Cu", "Cu", "Cu", "Cu", "Cu", "Cu", "Cu", "Cu", "Cu", "Cu", "Cu", "Cu", "Cu", "Cu", "Cu", "Cu", "Cu", "Cu"], "cartesian_positions_angstrom": [[-6.816, 8.647, -14.311], [-6.23, 6.228, -14.29], [-0.636, 1.446, -14.254], [-5.695, 3.842, -14.236], [-1.242, 3.834, -14.183], [-1.762, 6.246, -14.153], [-4.059, 5.568, -13.175], [-8.556, 5.572, -13.185], [-4.631, 7.936, -13.194], [0.383, 5.54, -13.026], [0.953, 3.156, -13.107], [-3.605, 3.156, -13.008], [-6.951, 7.328, -12.259], [2.745, 4.929, -12.159], [-6.318, 4.981, -12.145], [-1.351, 2.386, -12.111], [-2.501, 7.313, -12.016], [-1.925, 4.896, -12.017], [1.002, 1.805, -10.928], [-0.456, 6.413, -10.786], [-4.557, 6.408, -10.931], [-0.159, 3.84, -10.352], [-6.313, 8.771, -10.299], [-3.326, 3.864, -10.306], [-7.164, 3.825, -10.24], [-1.788, 2.46, -10.085], [-6.835, 6.366, -10.104], [-1.664, 6.03, -8.518], [-1.682, 1.192, -8.473], [0.038, 0.037, -8.432], [-0.012, 4.794, -8.42], [-3.359, 4.809, -8.445], [-5.067, 5.944, -8.45], [-6.814, 4.776, -8.376], [-8.482, 6.072, -8.386], [-6.758, 8.387, -6.76], [-5.064, 2.398, -6.783], [0.002, 3.588, -6.757], [-5.087, 7.171, -6.769], [-1.683, 2.385, -6.758], [-3.368, 3.582, -6.778], [-6.775, 3.557, -6.744], [1.703, 2.438, -6.712], [-6.771, 4.777, -5.071], [-5.08, 5.974, -5.079], [-3.379, 4.786, -5.084], [-1.688, 5.987, -5.085], [0.008, 0.005, -5.071], [-8.454, 5.986, -5.063], [-0.004, 4.791, -5.072], [-1.689, 1.193, -5.072], [-5.077, 7.18, -3.384], [-6.769, 3.59, -3.384], [-1.692, 7.18, -3.384], [-3.384, 3.59, -3.384], [-8.461, 7.18, -3.384], [-6.769, 8.376, -3.384], [-1.692, 2.393, -3.384], [0.0, 3.59, -3.384], [-6.769, 4.786, -1.692], [-5.077, 5.983, -1.692], [-3.384, 4.786, -1.692], [-1.692, 5.983, -1.692], [-10.154, 4.786, -1.692], [-8.461, 5.983, -1.692], [0.0, 4.786, -1.692], [-1.692, 1.197, -1.692], [-5.077, 7.18, 0.0], [-6.769, 3.59, 0.0], [-5.077, 2.393, 0.0], [-3.384, 3.59, 0.0], [1.692, 2.393, 0.0], [-6.769, 8.376, 0.0], [-1.692, 2.393, 0.0], [0.0, 3.59, 0.0], [-6.769, 4.786, 1.692], [-5.077, 5.983, 1.692], [-3.384, 4.786, 1.692], [-1.692, 5.983, 1.692], [0.0, 0.0, 1.692], [-8.461, 5.983, 1.692], [0.0, 4.786, 1.692], [-1.692, 1.197, 1.692], [-5.077, 7.18, 3.384], [-6.769, 3.59, 3.384], [-5.077, 2.393, 3.384], [-3.384, 3.59, 3.384], [-8.461, 7.18, 3.384], [-6.769, 8.376, 3.384], [-1.692, 2.393, 3.384], [0.0, 3.59, 3.384], [-6.762, 4.778, 5.092], [-5.076, 5.979, 5.068], [-3.379, 4.807, 5.069], [-1.684, 5.998, 5.079], [0.005, 0.008, 5.066], [-8.45, 5.974, 5.064], [-0.009, 4.786, 5.06], [-1.699, 1.186, 5.074], [1.692, 2.422, 6.704], [-5.062, 2.439, 6.742], [-5.055, 7.191, 6.736], [-1.716, 2.391, 6.738], [-0.017, 3.569, 6.739], [-6.75, 8.387, 6.768], [-3.376, 3.627, 6.773], [-6.752, 3.608, 6.818], [-0.048, 4.77, 8.376], [-0.042, 0.057, 8.466], [-4.957, 6.051, 8.483], [-8.569, 6.127, 8.486], [-1.749, 1.173, 8.499], [-1.625, 6.066, 8.503], [-3.297, 4.84, 8.489], [-6.797, 4.621, 9.036], [-1.862, 3.441, 9.44], [-7.214, 7.888, 9.528], [-4.078, 2.547, 10.363], [0.514, 2.587, 10.335], [-4.412, 4.875, 10.46], [-9.106, 4.833, 10.438], [-4.923, 7.354, 10.446], [-0.057, 4.913, 10.468], [-1.756, 1.842, 11.405], [-2.814, 6.644, 11.507], [-6.764, 4.221, 11.503], [-7.451, 6.543, 11.531], [2.202, 4.221, 11.533], [-2.348, 4.242, 11.62], [-5.183, 5.958, 12.571], [0.428, 1.183, 12.553], [-0.112, 3.57, 12.552], [-5.748, 8.339, 12.567], [-0.661, 5.983, 12.598], [-4.623, 3.571, 12.614], [-3.559, 7.692, 13.675], [-7.514, 5.284, 13.662], [-8.065, 7.675, 13.647], [1.535, 5.302, 13.612], [-2.405, 2.892, 13.654], [-3.006, 5.324, 13.683], [-5.34, 4.637, 14.78], [-5.876, 7.018, 14.741], [-9.818, 4.622, 14.72], [-0.222, 2.238, 14.708], [-0.797, 4.636, 14.724], [-4.754, 2.257, 14.766], [-3.711, 6.367, 15.822], [-7.665, 3.967, 15.832], [-8.204, 6.348, 15.798], [1.4, 3.958, 15.752], [-2.549, 1.562, 15.756], [-3.125, 3.977, 15.762], [-5.512, 3.299, 16.949], [-6.06, 5.691, 16.948], [-6.599, 8.066, 16.889], [-0.356, 0.896, 16.828], [-0.936, 3.294, 16.852], [-1.512, 5.698, 16.865]]}}, {"contact_face": "(110)", "contact_strains_percent": [-5.4, -5.4], "area_angstrom2": 32.4, "formula": "As24B20Cu36", "electron_barrier_eV": 1.58, "hole_barrier_eV": 0.18, "interface_energy_J_per_m2": 1.25, "k_mesh": [6, 6, 1], "largest_force_eV_per_angstrom": 0.043, "relaxation_settled": true, "thickest_mixed_layer_angstrom": 0.0, "contact_atoms": 36, "contact_atoms_over_3.6_angstrom_from_the_semiconductors": 23, "structure_from_the_learned_potential": {"lattice_angstrom": [[3.384, 4.786, 0.0], [-3.384, 4.786, 0.0], [-0.008, -1.08, 32.243]], "species": ["Cu", "Cu", "Cu", "Cu", "Cu", "Cu", "Cu", "Cu", "Cu", "Cu", "As", "As", "As", "As", "B", "B", "B", "As", "As", "B", "B", "As", "B", "As", "B", "As", "B", "As", "B", "As", "B", "As", "B", "As", "B", "As", "B", "As", "B", "As", "B", "As", "B", "As", "B", "As", "B", "As", "B", "B", "As", "As", "As", "As", "Cu", "Cu", "Cu", "Cu", "Cu", "Cu", "Cu", "Cu", "Cu", "Cu", "Cu", "Cu", "Cu", "Cu", "Cu", "Cu", "Cu", "Cu", "Cu", "Cu", "Cu", "Cu", "Cu", "Cu", "Cu", "Cu"], "cartesian_positions_angstrom": [[-1.691, 4.128, -13.704], [-1.692, 6.552, -13.598], [1.692, 6.485, -13.592], [1.692, 4.131, -13.592], [0.112, 7.707, -12.276], [-0.112, 2.92, -12.276], [0.143, 0.545, -12.223], [-0.146, 5.332, -12.221], [1.691, 6.35, -10.853], [-1.693, 6.767, -10.781], [-0.427, 8.862, -10.292], [0.432, 4.076, -10.292], [-1.689, 5.957, -8.532], [1.696, 6.102, -8.431], [3.349, 4.83, -8.386], [0.043, 4.83, -8.384], [-1.689, 7.152, -6.798], [-0.016, 8.368, -6.768], [0.021, 3.581, -6.766], [-1.69, 2.445, -6.737], [-3.392, 4.788, -5.078], [-1.69, 5.977, -5.086], [0.012, 4.788, -5.077], [1.695, 5.998, -5.074], [-1.692, 7.18, -3.384], [0.0, 8.376, -3.384], [-1.692, 2.393, -3.384], [0.0, 3.59, -3.384], [-3.384, 4.786, -1.692], [-1.692, 5.983, -1.692], [0.0, 4.786, -1.692], [1.692, 5.983, -1.692], [1.692, 2.393, 0.0], [0.0, 8.376, 0.0], [-1.692, 2.393, 0.0], [0.0, 3.59, 0.0], [-3.384, 4.786, 1.692], [-1.692, 5.983, 1.692], [0.0, 4.786, 1.692], [1.692, 5.983, 1.692], [-1.692, 7.18, 3.384], [0.0, 8.376, 3.384], [-1.692, 2.393, 3.384], [0.0, 3.59, 3.384], [-3.387, 4.79, 5.074], [-1.694, 5.97, 5.07], [-0.002, 4.79, 5.075], [1.69, 5.97, 5.07], [-1.698, 2.425, 6.699], [1.688, 2.424, 6.699], [-0.005, 8.406, 6.788], [-0.005, 3.619, 6.79], [1.685, 6.31, 8.551], [-1.69, 6.31, 8.551], [-0.006, 9.398, 8.986], [-0.006, 4.605, 8.992], [-1.708, 3.072, 10.377], [1.691, 3.072, 10.377], [1.688, 5.436, 10.695], [-1.704, 5.436, 10.695], [-0.008, 4.221, 11.873], [-0.008, 9.008, 11.883], [-0.008, 6.655, 11.931], [-0.008, 1.871, 11.932], [1.683, 3.05, 13.238], [1.683, 5.441, 13.255], [-1.699, 3.05, 13.24], [-1.699, 5.439, 13.255], [-0.005, 4.243, 14.597], [-0.01, 6.639, 14.604], [-0.01, 9.029, 14.597], [-0.005, 1.852, 14.604], [-1.7, 5.437, 15.942], [1.685, 3.048, 15.937], [1.685, 5.443, 15.942], [-1.7, 3.049, 15.929], [0.001, 1.849, 17.292], [0.002, 4.246, 17.294], [-0.015, 6.636, 17.292], [-0.017, 9.032, 17.294]]}, "structure_relaxed_in_r2scan": {"lattice_angstrom": [[3.384, 4.786, 0.0], [-3.384, 4.786, 0.0], [-0.009, -1.086, 32.238]], "species": ["Cu", "Cu", "Cu", "Cu", "Cu", "Cu", "Cu", "Cu", "Cu", "Cu", "As", "As", "As", "As", "B", "B", "B", "As", "As", "B", "B", "As", "B", "As", "B", "As", "B", "As", "B", "As", "B", "As", "B", "As", "B", "As", "B", "As", "B", "As", "B", "As", "B", "As", "B", "As", "B", "As", "B", "B", "As", "As", "As", "As", "Cu", "Cu", "Cu", "Cu", "Cu", "Cu", "Cu", "Cu", "Cu", "Cu", "Cu", "Cu", "Cu", "Cu", "Cu", "Cu", "Cu", "Cu", "Cu", "Cu", "Cu", "Cu", "Cu", "Cu", "Cu", "Cu"], "cartesian_positions_angstrom": [[-1.69, 4.135, -13.694], [-1.69, 6.549, -13.572], [1.694, 6.494, -13.578], [1.694, 4.129, -13.591], [0.104, 7.715, -12.278], [-0.1, 2.929, -12.278], [0.104, 0.556, -12.207], [-0.1, 5.342, -12.207], [1.694, 6.47, -10.799], [-1.69, 6.711, -10.776], [-0.438, 8.832, -10.273], [0.443, 4.046, -10.274], [-1.69, 5.942, -8.503], [1.695, 6.094, -8.419], [3.348, 4.829, -8.378], [0.042, 4.83, -8.379], [-1.691, 7.156, -6.786], [-0.016, 8.366, -6.746], [0.019, 3.58, -6.746], [-1.69, 2.443, -6.717], [-3.392, 4.788, -5.072], [-1.692, 5.973, -5.084], [0.009, 4.788, -5.072], [1.693, 5.99, -5.067], [-1.692, 7.18, -3.384], [0.0, 8.376, -3.384], [-1.692, 2.393, -3.384], [0.0, 3.59, -3.384], [-3.384, 4.786, -1.692], [-1.692, 5.983, -1.692], [0.0, 4.786, -1.692], [1.692, 5.983, -1.692], [1.692, 2.393, 0.0], [0.0, 8.376, 0.0], [-1.692, 2.393, 0.0], [0.0, 3.59, 0.0], [-3.384, 4.786, 1.692], [-1.692, 5.983, 1.692], [0.0, 4.786, 1.692], [1.692, 5.983, 1.692], [-1.692, 7.18, 3.384], [0.0, 8.376, 3.384], [-1.692, 2.393, 3.384], [0.0, 3.59, 3.384], [-3.386, 4.795, 5.072], [-1.693, 5.978, 5.059], [-0.001, 4.793, 5.075], [1.69, 5.978, 5.059], [-1.697, 2.435, 6.706], [1.691, 2.434, 6.706], [-0.004, 8.416, 6.785], [-0.003, 3.624, 6.788], [1.676, 6.27, 8.532], [-1.685, 6.262, 8.53], [-0.006, 9.38, 8.983], [-0.004, 4.582, 8.99], [-1.702, 3.071, 10.341], [1.689, 3.07, 10.34], [1.69, 5.429, 10.687], [-1.703, 5.434, 10.69], [-0.008, 4.205, 11.854], [-0.006, 8.99, 11.861], [-0.006, 6.639, 11.92], [-0.008, 1.854, 11.922], [1.685, 3.04, 13.223], [1.684, 5.439, 13.253], [-1.699, 3.039, 13.231], [-1.699, 5.436, 13.252], [-0.006, 4.232, 14.596], [-0.011, 6.631, 14.607], [-0.008, 9.019, 14.596], [-0.004, 1.844, 14.606], [-1.7, 5.433, 15.932], [1.685, 3.05, 15.935], [1.685, 5.435, 15.926], [-1.7, 3.049, 15.92], [-0.002, 1.844, 17.292], [-0.001, 4.24, 17.294], [-0.013, 6.63, 17.291], [-0.014, 9.026, 17.293]]}}, {"contact_face": "(110)", "contact_strains_percent": [-5.4, -5.4], "area_angstrom2": 48.6, "formula": "As36B30Cu59", "electron_barrier_eV": 1.48, "hole_barrier_eV": 0.28, "interface_energy_J_per_m2": 1.31, "k_mesh": [4, 4, 1], "largest_force_eV_per_angstrom": 0.072, "relaxation_settled": true, "thickest_mixed_layer_angstrom": 0.0, "contact_atoms": 59, "contact_atoms_over_3.6_angstrom_from_the_semiconductors": 36, "structure_from_the_learned_potential": {"lattice_angstrom": [[3.384, 4.786, 0.0], [-6.769, 4.786, 0.0], [-1.315, -2.518, 33.112]], "species": ["Cu", "Cu", "Cu", "Cu", "Cu", "Cu", "Cu", "Cu", "Cu", "Cu", "Cu", "Cu", "Cu", "Cu", "Cu", "Cu", "Cu", "As", "Cu", "As", "As", "As", "B", "As", "B", "As", "B", "As", "As", "B", "B", "B", "As", "B", "As", "B", "As", "B", "As", "B", "As", "B", "As", "B", "As", "B", "As", "B", "As", "B", "As", "B", "As", "B", "As", "B", "As", "B", "As", "B", "As", "B", "As", "B", "As", "B", "As", "B", "As", "B", "As", "B", "As", "B", "As", "B", "B", "B", "As", "As", "As", "As", "As", "As", "Cu", "Cu", "Cu", "Cu", "Cu", "Cu", "Cu", "Cu", "Cu", "Cu", "Cu", "Cu", "Cu", "Cu", "Cu", "Cu", "Cu", "Cu", "Cu", "Cu", "Cu", "Cu", "Cu", "Cu", "Cu", "Cu", "Cu", "Cu", "Cu", "Cu", "Cu", "Cu", "Cu", "Cu", "Cu", "Cu", "Cu", "Cu", "Cu", "Cu", "Cu"], "cartesian_positions_angstrom": [[0.87, 2.944, -14.164], [-4.766, 4.528, -14.167], [-2.467, 5.17, -14.158], [-1.347, 1.903, -14.091], [-3.655, 8.667, -14.101], [-0.17, 5.808, -14.022], [-4.23, 6.589, -12.941], [-1.947, 7.24, -12.934], [-3.048, 3.145, -12.826], [-0.766, 3.816, -12.609], [0.193, 1.307, -12.349], [1.561, 4.676, -12.338], [-4.893, 4.565, -11.67], [-2.607, 5.269, -11.648], [-0.29, 5.988, -11.452], [-1.52, 2.207, -10.693], [-4.737, 7.027, -10.61], [-3.568, 9.132, -10.474], [-2.104, 7.27, -10.383], [0.199, 3.834, -10.315], [-3.373, 3.58, -10.123], [-5.029, 6.002, -8.485], [0.028, 4.828, -8.459], [-1.719, 5.959, -8.466], [-0.008, 0.124, -8.446], [-1.702, 1.289, -8.425], [-3.388, 4.732, -8.355], [-3.38, 8.383, -6.826], [0.015, 3.597, -6.789], [1.709, 2.401, -6.786], [-1.703, 7.163, -6.767], [-1.689, 2.429, -6.73], [-3.397, 3.56, -6.709], [-3.394, 4.789, -5.056], [-1.701, 5.979, -5.074], [0.008, -0.003, -5.099], [-5.074, 5.997, -5.085], [0.007, 4.791, -5.084], [-1.681, 1.199, -5.073], [-1.692, 7.18, -3.384], [-3.384, 3.59, -3.384], [-5.077, 7.18, -3.384], [-3.384, 8.376, -3.384], [-1.692, 2.393, -3.384], [0.0, 3.59, -3.384], [-3.384, 4.786, -1.692], [-1.692, 5.983, -1.692], [-6.769, 4.786, -1.692], [-5.077, 5.983, -1.692], [0.0, 4.786, -1.692], [-1.692, 1.197, -1.692], [-1.692, 7.18, 0.0], [-3.384, 3.59, 0.0], [1.692, 2.393, 0.0], [-3.384, 8.376, 0.0], [-1.692, 2.393, 0.0], [0.0, 3.59, 0.0], [-3.384, 4.786, 1.692], [-1.692, 5.983, 1.692], [0.0, 0.0, 1.692], [-5.077, 5.983, 1.692], [0.0, 4.786, 1.692], [1.692, 5.983, 1.692], [-1.692, 7.18, 3.384], [-3.384, 3.59, 3.384], [-5.077, 7.18, 3.384], [-3.384, 8.376, 3.384], [-1.692, 2.393, 3.384], [0.0, 3.59, 3.384], [-3.373, 4.787, 5.073], [-1.692, 5.983, 5.079], [-0.015, 0.022, 5.063], [-5.072, 5.954, 5.04], [-0.004, 4.783, 5.075], [-1.704, 1.189, 5.098], [1.708, 2.39, 6.659], [-1.71, 7.264, 6.697], [-1.701, 2.402, 6.762], [-0.004, 3.583, 6.769], [-3.367, 3.619, 6.786], [-3.406, 8.442, 6.772], [-4.859, 6.148, 8.477], [-1.764, 6.4, 8.55], [-1.753, 1.66, 8.8], [-0.139, 4.758, 8.815], [2.207, 3.96, 8.949], [-3.172, 4.571, 9.046], [-2.153, 8.693, 9.499], [0.309, 2.466, 9.75], [-0.242, 7.171, 10.338], [-1.541, 3.583, 10.709], [-2.652, 6.617, 10.787], [-4.882, 5.837, 10.927], [-0.407, 0.393, 10.952], [0.74, 4.458, 11.041], [-2.06, 8.552, 12.109], [-3.203, 4.562, 12.09], [-4.342, 7.874, 12.187], [-0.988, 5.572, 12.229], [-2.138, 1.693, 12.286], [0.145, 2.394, 12.281], [-0.408, 0.31, 13.502], [-3.823, 2.751, 13.632], [0.719, 4.388, 13.585], [-4.909, 5.81, 13.479], [-2.685, 6.64, 13.533], [-1.551, 3.614, 13.623], [-4.361, 7.865, 14.847], [-0.999, 5.558, 14.985], [0.153, 2.314, 14.851], [-5.507, 3.891, 14.916], [-3.255, 4.724, 14.984], [-2.114, 1.567, 14.927], [-4.929, 5.934, 16.243], [-1.567, 3.513, 16.296], [-0.421, 0.328, 16.177], [-2.679, 6.725, 16.332], [-3.82, 2.725, 16.352], [0.697, 4.301, 16.2], [-5.5, 4.014, 17.633], [-2.13, 1.445, 17.589], [-4.37, 7.988, 17.561], [-3.248, 4.729, 17.688], [-0.984, 5.415, 17.7], [0.135, 2.317, 17.526]]}, "structure_relaxed_in_r2scan": {"lattice_angstrom": [[3.384, 4.786, 0.0], [-6.769, 4.786, 0.0], [-1.313, -2.516, 33.112]], "species": ["Cu", "Cu", "Cu", "Cu", "Cu", "Cu", "Cu", "Cu", "Cu", "Cu", "Cu", "Cu", "Cu", "Cu", "Cu", "Cu", "Cu", "As", "Cu", "As", "As", "As", "B", "As", "B", "As", "B", "As", "As", "B", "B", "B", "As", "B", "As", "B", "As", "B", "As", "B", "As", "B", "As", "B", "As", "B", "As", "B", "As", "B", "As", "B", "As", "B", "As", "B", "As", "B", "As", "B", "As", "B", "As", "B", "As", "B", "As", "B", "As", "B", "As", "B", "As", "B", "As", "B", "B", "B", "As", "As", "As", "As", "As", "As", "Cu", "Cu", "Cu", "Cu", "Cu", "Cu", "Cu", "Cu", "Cu", "Cu", "Cu", "Cu", "Cu", "Cu", "Cu", "Cu", "Cu", "Cu", "Cu", "Cu", "Cu", "Cu", "Cu", "Cu", "Cu", "Cu", "Cu", "Cu", "Cu", "Cu", "Cu", "Cu", "Cu", "Cu", "Cu", "Cu", "Cu", "Cu", "Cu", "Cu", "Cu"], "cartesian_positions_angstrom": [[0.866, 2.946, -14.149], [-4.763, 4.512, -14.182], [-2.467, 5.164, -14.166], [-1.353, 1.897, -14.075], [-3.66, 8.657, -14.104], [-0.171, 5.788, -14.007], [-4.232, 6.57, -12.951], [-1.952, 7.233, -12.958], [-3.058, 3.134, -12.82], [-0.777, 3.796, -12.565], [0.182, 1.341, -12.323], [1.571, 4.65, -12.302], [-4.922, 4.564, -11.691], [-2.614, 5.271, -11.658], [-0.286, 5.968, -11.466], [-1.552, 2.195, -10.664], [-4.708, 7.006, -10.611], [-3.567, 9.134, -10.446], [-2.085, 7.273, -10.4], [0.227, 3.786, -10.276], [-3.397, 3.616, -10.129], [-5.036, 5.994, -8.467], [0.034, 4.822, -8.455], [-1.713, 5.944, -8.478], [-0.019, 0.128, -8.429], [-1.695, 1.287, -8.406], [-3.388, 4.739, -8.365], [-3.376, 8.382, -6.808], [0.018, 3.6, -6.768], [1.707, 2.402, -6.772], [-1.699, 7.163, -6.77], [-1.691, 2.438, -6.72], [-3.397, 3.567, -6.709], [-3.396, 4.792, -5.054], [-1.698, 5.977, -5.075], [0.007, -0.002, -5.092], [-5.075, 5.992, -5.078], [0.005, 4.793, -5.077], [-1.682, 1.194, -5.069], [-1.692, 7.18, -3.384], [-3.384, 3.59, -3.384], [-5.077, 7.18, -3.384], [-3.384, 8.376, -3.384], [-1.692, 2.393, -3.384], [0.0, 3.59, -3.384], [-3.384, 4.786, -1.692], [-1.692, 5.983, -1.692], [-6.769, 4.786, -1.692], [-5.077, 5.983, -1.692], [0.0, 4.786, -1.692], [-1.692, 1.197, -1.692], [-1.692, 7.18, 0.0], [-3.384, 3.59, 0.0], [1.692, 2.393, 0.0], [-3.384, 8.376, 0.0], [-1.692, 2.393, 0.0], [0.0, 3.59, 0.0], [-3.384, 4.786, 1.692], [-1.692, 5.983, 1.692], [0.0, 0.0, 1.692], [-5.077, 5.983, 1.692], [0.0, 4.786, 1.692], [1.692, 5.983, 1.692], [-1.692, 7.18, 3.384], [-3.384, 3.59, 3.384], [-5.077, 7.18, 3.384], [-3.384, 8.376, 3.384], [-1.692, 2.393, 3.384], [0.0, 3.59, 3.384], [-3.378, 4.793, 5.065], [-1.688, 5.978, 5.065], [-0.005, 0.04, 5.054], [-5.064, 5.972, 5.04], [0.004, 4.781, 5.077], [-1.698, 1.195, 5.093], [1.73, 2.406, 6.681], [-1.711, 7.255, 6.677], [-1.703, 2.41, 6.768], [-0.0, 3.578, 6.781], [-3.368, 3.61, 6.766], [-3.38, 8.458, 6.761], [-4.768, 6.184, 8.5], [-1.827, 6.39, 8.518], [-1.785, 1.682, 8.795], [-0.178, 4.779, 8.837], [2.178, 4.009, 8.908], [-3.163, 4.508, 9.032], [-2.177, 8.699, 9.473], [0.299, 2.446, 9.734], [-0.27, 7.151, 10.32], [-1.549, 3.574, 10.72], [-2.647, 6.608, 10.779], [-4.884, 5.822, 10.94], [-0.416, 0.37, 10.962], [0.744, 4.42, 11.052], [-2.053, 8.537, 12.113], [-3.203, 4.56, 12.11], [-4.339, 7.858, 12.205], [-0.99, 5.558, 12.232], [-2.152, 1.68, 12.29], [0.138, 2.378, 12.281], [-0.411, 0.306, 13.497], [-3.828, 2.743, 13.648], [0.716, 4.374, 13.586], [-4.912, 5.809, 13.499], [-2.682, 6.633, 13.545], [-1.552, 3.591, 13.638], [-4.36, 7.865, 14.85], [-0.996, 5.538, 14.989], [0.154, 2.309, 14.861], [-5.51, 3.894, 14.92], [-3.257, 4.718, 14.986], [-2.115, 1.551, 14.925], [-4.932, 5.933, 16.252], [-1.569, 3.503, 16.302], [-0.422, 0.324, 16.186], [-2.682, 6.724, 16.323], [-3.817, 2.709, 16.349], [0.699, 4.294, 16.209], [-5.498, 4.005, 17.623], [-2.125, 1.437, 17.592], [-4.37, 7.981, 17.566], [-3.25, 4.723, 17.676], [-0.988, 5.41, 17.696], [0.133, 2.321, 17.532]]}}], "notes_on_the_results": {"notes": ["in cells 2, 3 and 4 the two interfaces together are rich in the semiconductor's anions, as the search could choose among a face's endings and add atoms; a real contact with fewer to draw on could have another barrier", "the chemical potentials given are in the middle of the range that the two crystals allow; the search could add or remove atoms at those, as if from a reservoir, and the interface energy includes what that gained; had the two crystals been their only source, with pure elements left over, the same cells would give about 1.5 J/m², or less if those elements reacted in turn", "at hole barriers under 0.23 eV the Fermi level is inside r²SCAN's own valence band, whose holes may hold the barrier up"]}, "run_times": ["structure search with the learned potential PET-MAD, 4 runs (80 to 165 atoms): 433 to 1,169 s each on 16 vCPUs (AMD EPYC).", "r²SCAN relaxation in our DFT code, 4 runs (80 to 165 atoms): 54 to 188 s each on 16 vCPUs (AMD EPYC).", "r²SCAN single point in our DFT code (165 atoms): 1,129 s on 16 vCPUs (AMD EPYC).", "r²SCAN single point in our DFT code, 3 runs (80 to 159 atoms): 146 to 290 s each on 16 vCPUs (AMD EPYC)."]}